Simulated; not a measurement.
{"material": "amorphous Si₀.₆Ti₀.₄O₂ on Si", "family": "amorphous insulators on silicon, germanium and other cubic channels", "design": {"channel": "Si", "host": "Si", "guest": "Ti", "share": 0.4, "nitrogen": 0}, "what": "one periodic stack of amorphous Si₀.₆Ti₀.₄O₂ and Si(001), with two interfaces", "formula": "Ti16O96Si112", "method": "A stack is periodic, with two abrupt interfaces on Si(001), and has no native oxide, interlayer, hydrogen or fixed charge. The insulator has just enough extra anions to take the electrons of the faces' cut bonds. The insulator was melted and quenched between the faces by the learned potential PET-MAD, with every mass set to 25 u, under restraints that keep the channel whole, its back bonds free of anions, the anions apart and the film unpolarised. Then r²SCAN relaxed it for up to about eight steps at one k-point, with the channel's inner planes held, and lined up the two sides by the potentials at their atoms. The insulator's edges are medians over 6 cells of the glass alone, which PET-MAD quenched and r²SCAN relaxed. They are from PBE0 with 1/ε∞ of exact exchange, in one snapshot of PET-MAD's zero-point and 300 K vibrations. The channel's edges are HSE06's at r²SCAN's lattice, with the valence edge raised as spin–orbit coupling raises r²SCAN's. The code is our DFT code, but for the channel's lattice and spin–orbit shift and the glass's ε∞, which are VASP's.", "check_against_measurements": {"summary": "This method failed its check, against internal photoemission from one group on 12 channels and photoemission from seven groups on silicon. Between channels, a change in the insulator's conduction edge over the channel's valence edge was 0.68 eV off (root mean square), where 0.5 was allowed and predicting no change gives 0.70. A change of insulator was 0.69 eV off for electrons, against 0.64, and 0.87 for holes, against 0.92. Without silica, both were about twice as far off as predicting no change. Against internal photoemission, the conduction edges of insulators other than silica lay 0.5 eV too low on silicon, on average, and 0.5 eV too high on germanium. Barriers for holes were 0.7 eV too high on average, and Al₂O₃'s and HfO₂'s on silicon 0.9 to 2.3 eV too high. Nine of the alloy channels weren't compared, SiGe among them. The channel's gap, which the barrier for electrons subtracts, is unchecked, as are the density, the permittivity and the bonds.", "properties": {}}, "caveats": ["The potential feels no long-range field, and it sets where the ions near the interface end up, and so the interface's dipole. Melting eight pairs again in r²SCAN moved their mean barriers by up to 0.7 eV, and the standard errors leave that out.", "A stack has a gap if r²SCAN gives it over 0.3 eV at its one k-point. The others are averaged in, and the mean is unsound if they are the majority.", "By our own rule, a cell is partly crystallised if its cations' strongest Bragg peak is over half a perfect crystal's. Glassy ones have 0.15 to 0.4 of it, and some lie between.", "The hybrid's gaps of these glasses can miss those of real films by about 2 eV either way. Silica's is 9.9 eV against a measured 8.9 (Afanas'ev and Stesmans, 2000)."], "against_photoemission": "This very pair wasn't compared. In the check's Si₀.₆Hf₀.₄O₂ on Si, the insulator's conduction edge over the channel's valence edge is 0.28 eV above one group's measured value, and the barrier for holes is 1.22 eV above one group's measured value. In the check's SiO₂ on Si, the insulator's conduction edge over the channel's valence edge is 0.11 eV below the median of 3 series of measurements (whose values span 0.2 eV), and the barrier for holes is 1.13 eV above the median of 5 series of measurements (whose values span 0.5 eV). This design may miss by another amount.", "this_stack": {"electron_barrier_ev": null, "hole_barrier_ev": null, "r2scan_gap_at_one_k_point_ev": 0.039}, "mean_of_all_stacks": {"electron_barrier_ev": null, "hole_barrier_ev": null, "percent_with_a_gap": 40.0}, "partly_crystallised": false, "strongest_bragg_peak_of_the_cations": 0.219, "mean_atom_of_the_channel_faces": {"bonds_to_insulator_anions": 2.062, "bonds_to_insulator_cations": 0.0, "bonds_along_the_face": 0.0, "share_with_under_four_bonds": 0.0}, "largest_force_left_ev_angstrom": 0.121, "quench_ps": 13.8, "structure_from_learned_potential": {"lattice_angstrom": [[10.88, 0.0, 0.0], [0.0, 10.88, 0.0], [0.0, 0.0, 32.213]], "sites_fractional": [["Si", 0.9808, 0.016, 0.4243], ["Si", 0.2888, 0.2974, 0.4285], ["Si", 0.9668, 0.4884, 0.4261], ["Si", 0.2752, 0.7639, 0.4213], ["Si", 0.4647, 0.9819, 0.4386], ["Si", 0.7569, 0.2836, 0.4188], ["Si", 0.4904, 0.4966, 0.412], ["Si", 0.6862, 0.7016, 0.4213], ["Si", 0.1253, 0.3818, 0.386], ["Si", 0.3803, 0.1283, 0.3873], ["Si", 0.1193, 0.8808, 0.3858], ["Si", 0.3646, 0.6261, 0.3745], ["Si", 0.6216, 0.3766, 0.3729], ["Si", 0.8601, 0.1284, 0.379], ["Si", 0.6068, 0.8692, 0.3802], ["Si", 0.8613, 0.6263, 0.3822], ["Si", 0.0009, 0.2516, 0.3404], ["Si", 0.2492, 0.0043, 0.3418], ["Si", 0.9975, 0.7518, 0.3412], ["Si", 0.2404, 0.4954, 0.3371], ["Si", 0.4957, 0.2417, 0.3376], ["Si", 0.7416, 0.9925, 0.3388], ["Si", 0.4965, 0.7482, 0.3353], ["Si", 0.7519, 0.503, 0.3355], ["Si", 0.125, 0.125, 0.2955], ["Si", 0.375, 0.375, 0.2955], ["Si", 0.125, 0.625, 0.2955], ["Si", 0.375, 0.875, 0.2955], ["Si", 0.625, 0.125, 0.2955], ["Si", 0.875, 0.375, 0.2955], ["Si", 0.625, 0.625, 0.2955], ["Si", 0.875, 0.875, 0.2955], ["Si", 0.0, 0.0, 0.2533], ["Si", 0.25, 0.25, 0.2533], ["Si", 0.0, 0.5, 0.2533], ["Si", 0.25, 0.75, 0.2533], ["Si", 0.5, 0.0, 0.2533], ["Si", 0.75, 0.25, 0.2533], ["Si", 0.5, 0.5, 0.2533], ["Si", 0.75, 0.75, 0.2533], ["Si", 0.125, 0.375, 0.2111], ["Si", 0.375, 0.125, 0.2111], ["Si", 0.125, 0.875, 0.2111], ["Si", 0.375, 0.625, 0.2111], ["Si", 0.625, 0.375, 0.2111], ["Si", 0.875, 0.125, 0.2111], ["Si", 0.625, 0.875, 0.2111], ["Si", 0.875, 0.625, 0.2111], ["Si", 0.0, 0.25, 0.1689], ["Si", 0.25, 0.0, 0.1689], ["Si", 0.0, 0.75, 0.1689], ["Si", 0.25, 0.5, 0.1689], ["Si", 0.5, 0.25, 0.1689], ["Si", 0.75, 0.0, 0.1689], ["Si", 0.5, 0.75, 0.1689], ["Si", 0.75, 0.5, 0.1689], ["Si", 0.125, 0.125, 0.1267], ["Si", 0.375, 0.375, 0.1267], ["Si", 0.125, 0.625, 0.1267], ["Si", 0.375, 0.875, 0.1267], ["Si", 0.625, 0.125, 0.1267], ["Si", 0.875, 0.375, 0.1267], ["Si", 0.625, 0.625, 0.1267], ["Si", 0.875, 0.875, 0.1267], ["Si", 0.0052, 0.9926, 0.084], ["Si", 0.2511, 0.2535, 0.0844], ["Si", 0.0062, 0.496, 0.0834], ["Si", 0.2502, 0.7473, 0.084], ["Si", 0.5005, 0.0005, 0.0848], ["Si", 0.756, 0.2458, 0.0837], ["Si", 0.5105, 0.4902, 0.0873], ["Si", 0.7489, 0.7512, 0.0871], ["Si", 0.1342, 0.377, 0.0384], ["Si", 0.3827, 0.1321, 0.0437], ["Si", 0.129, 0.8688, 0.0388], ["Si", 0.38, 0.6107, 0.0492], ["Si", 0.6389, 0.3771, 0.042], ["Si", 0.8803, 0.1175, 0.0423], ["Si", 0.6246, 0.8721, 0.0447], ["Si", 0.8779, 0.6303, 0.0472], ["Si", 0.0303, 0.2188, 0.0023], ["Si", 0.2434, 0.021, 0.0036], ["Si", 0.9703, 0.7651, 0.0003], ["Si", 0.2926, 0.4827, 0.9985], ["Si", 0.4959, 0.2734, 0.0015], ["Si", 0.7668, 0.973, 0.0025], ["Si", 0.5191, 0.7161, 0.0092], ["Si", 0.7427, 0.5313, 0.0027], ["O", 0.887, 0.7665, 0.8201], ["O", 0.5507, 0.4246, 0.5337], ["O", 0.0345, 0.2164, 0.6699], ["O", 0.2963, 0.0324, 0.7708], ["Si", 0.907, 0.3755, 0.8094], ["O", 0.3212, 0.7212, 0.6219], ["Ti", 0.6853, 0.3502, 0.511], ["O", 0.275, 0.563, 0.9573], ["O", 0.0946, 0.0361, 0.8235], ["O", 0.8124, 0.5137, 0.9581], ["Si", 0.386, 0.0939, 0.8059], ["O", 0.757, 0.6698, 0.6781], ["O", 0.0575, 0.9147, 0.7442], ["O", 0.3976, 0.4022, 0.4385], ["Si", 0.5278, 0.8632, 0.8003], ["Ti", 0.1664, 0.12, 0.8682], ["Ti", 0.2013, 0.4474, 0.7906], ["O", 0.9275, 0.8801, 0.6761], ["Si", 0.2661, 0.8378, 0.6486], ["O", 0.9174, 0.8937, 0.5926], ["O", 0.8713, 0.8732, 0.988], ["O", 0.1562, 0.2754, 0.8947], ["Si", 0.3862, 0.0957, 0.6635], ["O", 0.9577, 0.696, 0.7266], ["O", 0.2803, 0.5611, 0.8297], ["Si", 0.3446, 0.1923, 0.5851], ["O", 0.6518, 0.8971, 0.6802], ["Si", 0.1873, 0.6818, 0.8448], ["O", 0.6922, 0.0191, 0.9617], ["O", 0.991, 0.5511, 0.4718], ["O", 0.7552, 0.2343, 0.5421], ["O", 0.4896, 0.076, 0.698], ["Si", 0.8035, 0.879, 0.8037], ["O", 0.1714, 0.0544, 0.5155], ["O", 0.6656, 0.8502, 0.8178], ["O", 0.2127, 0.7027, 0.8925], ["O", 0.5903, 0.589, 0.4364], ["O", 0.8209, 0.88, 0.7533], ["O", 0.4597, 0.975, 0.8244], ["O", 0.5172, 0.44, 0.8116], ["O", 0.3538, 0.3283, 0.5655], ["Si", 0.9107, 0.2906, 0.656], ["Ti", 0.7195, 0.2456, 0.7357], ["O", 0.2684, 0.1748, 0.6816], ["O", 0.3058, 0.8544, 0.5301], ["Ti", 0.0045, 0.3083, 0.9077], ["O", 0.2306, 0.2636, 0.4746], ["O", 0.4899, 0.0561, 0.914], ["O", 0.5342, 0.8948, 0.7512], ["O", 0.9581, 0.6857, 0.629], ["Si", 0.6644, 0.7682, 0.6551], ["O", 0.863, 0.6412, 0.8882], ["Si", 0.8028, 0.8205, 0.5705], ["O", 0.9639, 0.2718, 0.961], ["O", 0.204, 0.7957, 0.8135], ["O", 0.8499, 0.6973, 0.5465], ["O", 0.3303, 0.9665, 0.9675], ["Ti", 0.7402, 0.9136, 0.4812], ["Ti", 0.4555, 0.5807, 0.8344], ["O", 0.9329, 0.444, 0.6599], ["O", 0.8566, 0.5151, 0.8161], ["O", 0.3766, 0.0796, 0.5553], ["O", 0.709, 0.1461, 0.8947], ["O", 0.9794, 0.1192, 0.8926], ["Ti", 0.2519, 0.6963, 0.5194], ["Si", 0.4258, 0.4582, 0.5582], ["Si", 0.5935, 0.9838, 0.7163], ["Si", 0.9117, 0.6344, 0.8407], ["O", 0.6022, 0.9844, 0.4611], ["O", 0.3949, 0.8477, 0.4337], ["O", 0.8883, 0.9579, 0.4593], ["Si", 0.9871, 0.8362, 0.6317], ["O", 0.5813, 0.3409, 0.7401], ["O", 0.8919, 0.3026, 0.8543], ["O", 0.6298, 0.6255, 0.9935], ["O", 0.3007, 0.1694, 0.8378], ["O", 0.0099, 0.4744, 0.9138], ["Si", 0.3104, 0.0002, 0.519], ["O", 0.0528, 0.3702, 0.798], ["O", 0.1109, 0.5933, 0.6712], ["O", 0.574, 0.2286, 0.9608], ["O", 0.8697, 0.3747, 0.4335], ["O", 0.3441, 0.5614, 0.5347], ["O", 0.7308, 0.7548, 0.4664], ["Si", 0.9194, 0.5801, 0.9304], ["Si", 0.1699, 0.2327, 0.6489], ["Si", 0.9402, 0.846, 0.7254], ["O", 0.4716, 0.7262, 0.8077], ["O", 0.7975, 0.2653, 0.6865], ["O", 0.1734, 0.3804, 0.6374], ["Ti", 0.8446, 0.131, 0.8626], ["O", 0.0599, 0.1237, 0.4474], ["Ti", 0.1644, 0.9399, 0.7864], ["O", 0.3814, 0.0362, 0.4771], ["O", 0.0224, 0.2412, 0.52], ["O", 0.247, 0.0114, 0.8974], ["O", 0.4368, 0.1777, 0.625], ["Ti", 0.0675, 0.4987, 0.6233], ["O", 0.3643, 0.5545, 0.68], ["O", 0.2043, 0.1723, 0.6041], ["O", 0.7403, 0.9115, 0.5376], ["O", 0.1361, 0.118, 0.9883], ["O", 0.6887, 0.083, 0.7371], ["O", 0.1002, 0.668, 0.54], ["O", 0.1797, 0.5629, 0.7539], ["O", 0.4349, 0.7435, 0.97], ["O", 0.8244, 0.2985, 0.7767], ["Ti", 0.9573, 0.5838, 0.5269], ["O", 0.1308, 0.8665, 0.6305], ["Ti", 0.235, 0.6266, 0.7049], ["O", 0.3893, 0.3706, 0.9876], ["Si", 0.4788, 0.3366, 0.7771], ["O", 0.6758, 0.2691, 0.4615], ["O", 0.5359, 0.6978, 0.655], ["O", 0.9906, 0.683, 0.9582], ["Si", 0.3737, 0.9639, 0.9189], ["O", 0.3324, 0.3661, 0.7691], ["O", 0.4882, 0.1935, 0.7911], ["O", 0.7077, 0.7887, 0.6079], ["O", 0.8263, 0.4419, 0.5224], ["O", 0.0017, 0.4673, 0.5713], ["Si", 0.615, 0.1123, 0.9324], ["Si", 0.1206, 0.1719, 0.4899], ["O", 0.4087, 0.8336, 0.9005], ["Ti", 0.9047, 0.3084, 0.5524], ["O", 0.2309, 0.6955, 0.464], ["Si", 0.4224, 0.6191, 0.6384], ["O", 0.4558, 0.5187, 0.6039], ["O", 0.2578, 0.7909, 0.697], ["O", 0.8377, 0.01, 0.8243], ["O", 0.0584, 0.6119, 0.8371], ["Ti", 0.3599, 0.681, 0.9229], ["O", 0.3467, 0.9604, 0.6468], ["Ti", 0.9121, 0.6152, 0.6798], ["O", 0.4649, 0.5888, 0.8888], ["O", 0.8959, 0.2651, 0.6077]]}, "structure_after_r2scan": {"lattice_angstrom": [[10.88, 0.0, 0.0], [0.0, 10.88, 0.0], [0.0, 0.0, 32.213]], "sites_fractional": [["Si", 0.9831, 0.0172, 0.4231], ["Si", 0.2887, 0.3, 0.4274], ["Si", 0.9693, 0.4884, 0.4251], ["Si", 0.2797, 0.7716, 0.42], ["Si", 0.4594, 0.995, 0.4384], ["Si", 0.7578, 0.2856, 0.4185], ["Si", 0.4913, 0.4977, 0.4109], ["Si", 0.6913, 0.6984, 0.4212], ["Si", 0.1258, 0.383, 0.385], ["Si", 0.3794, 0.1317, 0.3863], ["Si", 0.1199, 0.8824, 0.3855], ["Si", 0.3638, 0.6274, 0.3748], ["Si", 0.6229, 0.3773, 0.3727], ["Si", 0.8618, 0.1306, 0.3792], ["Si", 0.6245, 0.8548, 0.3754], ["Si", 0.864, 0.626, 0.3816], ["Si", 0.0014, 0.2525, 0.3397], ["Si", 0.25, 0.0046, 0.3414], ["Si", 0.999, 0.7528, 0.3407], ["Si", 0.2418, 0.4964, 0.3367], ["Si", 0.4972, 0.2433, 0.3372], ["Si", 0.7456, 0.9964, 0.338], ["Si", 0.494, 0.7456, 0.3344], ["Si", 0.7522, 0.5034, 0.3352], ["Si", 0.125, 0.125, 0.2955], ["Si", 0.375, 0.375, 0.2955], ["Si", 0.125, 0.625, 0.2955], ["Si", 0.375, 0.875, 0.2955], ["Si", 0.625, 0.125, 0.2955], ["Si", 0.875, 0.375, 0.2955], ["Si", 0.625, 0.625, 0.2955], ["Si", 0.875, 0.875, 0.2955], ["Si", 0.0, 0.0, 0.2533], ["Si", 0.25, 0.25, 0.2533], ["Si", 0.0, 0.5, 0.2533], ["Si", 0.25, 0.75, 0.2533], ["Si", 0.5, 0.0, 0.2533], ["Si", 0.75, 0.25, 0.2533], ["Si", 0.5, 0.5, 0.2533], ["Si", 0.75, 0.75, 0.2533], ["Si", 0.125, 0.375, 0.2111], ["Si", 0.375, 0.125, 0.2111], ["Si", 0.125, 0.875, 0.2111], ["Si", 0.375, 0.625, 0.2111], ["Si", 0.625, 0.375, 0.2111], ["Si", 0.875, 0.125, 0.2111], ["Si", 0.625, 0.875, 0.2111], ["Si", 0.875, 0.625, 0.2111], ["Si", 0.0, 0.25, 0.1689], ["Si", 0.25, 0.0, 0.1689], ["Si", 0.0, 0.75, 0.1689], ["Si", 0.25, 0.5, 0.1689], ["Si", 0.5, 0.25, 0.1689], ["Si", 0.75, 0.0, 0.1689], ["Si", 0.5, 0.75, 0.1689], ["Si", 0.75, 0.5, 0.1689], ["Si", 0.125, 0.125, 0.1267], ["Si", 0.375, 0.375, 0.1267], ["Si", 0.125, 0.625, 0.1267], ["Si", 0.375, 0.875, 0.1267], ["Si", 0.625, 0.125, 0.1267], ["Si", 0.875, 0.375, 0.1267], ["Si", 0.625, 0.625, 0.1267], ["Si", 0.875, 0.875, 0.1267], ["Si", 0.0022, 0.9944, 0.084], ["Si", 0.2507, 0.2543, 0.0843], ["Si", 0.0062, 0.4961, 0.0833], ["Si", 0.2502, 0.7471, 0.084], ["Si", 0.5013, 0.0002, 0.0845], ["Si", 0.755, 0.2463, 0.0831], ["Si", 0.5095, 0.4925, 0.086], ["Si", 0.7484, 0.7508, 0.0864], ["Si", 0.1333, 0.3777, 0.0376], ["Si", 0.3829, 0.1333, 0.0438], ["Si", 0.1247, 0.8677, 0.0399], ["Si", 0.3809, 0.6158, 0.0471], ["Si", 0.6386, 0.377, 0.0404], ["Si", 0.8795, 0.1189, 0.0407], ["Si", 0.623, 0.8711, 0.0431], ["Si", 0.8785, 0.629, 0.0464], ["Si", 0.0329, 0.218, 0.0008], ["Si", 0.2406, 0.0191, 0.0065], ["Si", 0.9691, 0.7648, 0.9995], ["Si", 0.2915, 0.4847, 0.9984], ["Si", 0.4921, 0.2751, 0.0005], ["Si", 0.7674, 0.9717, 0.002], ["Si", 0.5212, 0.7163, 0.0053], ["Si", 0.7454, 0.5311, 0.0012], ["O", 0.9048, 0.769, 0.817], ["O", 0.5499, 0.4294, 0.5334], ["O", 0.0284, 0.2191, 0.6697], ["O", 0.3098, 0.0233, 0.7721], ["Si", 0.8911, 0.3766, 0.8075], ["O", 0.3314, 0.7289, 0.6202], ["Ti", 0.6855, 0.3544, 0.5112], ["O", 0.2701, 0.5672, 0.9574], ["O", 0.1032, 0.0266, 0.8238], ["O", 0.8133, 0.5171, 0.9556], ["Si", 0.4008, 0.0801, 0.8075], ["O", 0.7704, 0.6834, 0.6761], ["O", 0.0693, 0.9327, 0.7408], ["O", 0.3987, 0.4028, 0.4369], ["Si", 0.541, 0.8511, 0.7962], ["Ti", 0.1685, 0.1166, 0.8674], ["Ti", 0.1869, 0.4395, 0.7881], ["O", 0.9403, 0.8868, 0.6723], ["Si", 0.27, 0.843, 0.6464], ["O", 0.9223, 0.9005, 0.5889], ["O", 0.8703, 0.8718, 0.9857], ["O", 0.146, 0.2812, 0.8827], ["Si", 0.3826, 0.1002, 0.6634], ["O", 0.9838, 0.7077, 0.7241], ["O", 0.2828, 0.5553, 0.8233], ["Si", 0.34, 0.2034, 0.5866], ["O", 0.6557, 0.9054, 0.6762], ["Si", 0.1876, 0.6694, 0.8396], ["O", 0.6933, 0.0195, 0.9611], ["O", 0.9963, 0.5522, 0.4701], ["O", 0.7569, 0.2408, 0.542], ["O", 0.4864, 0.0748, 0.6974], ["Si", 0.8157, 0.8771, 0.7999], ["O", 0.1715, 0.0597, 0.515], ["O", 0.6803, 0.8299, 0.811], ["O", 0.2048, 0.6816, 0.8877], ["O", 0.5916, 0.5901, 0.435], ["O", 0.8368, 0.8859, 0.7499], ["O", 0.4826, 0.9633, 0.8227], ["O", 0.5153, 0.4323, 0.8093], ["O", 0.3506, 0.3379, 0.5658], ["Si", 0.9077, 0.2989, 0.6562], ["Ti", 0.7059, 0.2487, 0.7324], ["O", 0.2629, 0.1743, 0.6818], ["O", 0.3089, 0.8629, 0.5316], ["Ti", 0.9994, 0.3083, 0.9036], ["O", 0.2311, 0.2661, 0.4733], ["O", 0.483, 0.0414, 0.9169], ["O", 0.5412, 0.8881, 0.7474], ["O", 0.9652, 0.6909, 0.6239], ["Si", 0.6732, 0.7735, 0.653], ["O", 0.8734, 0.6471, 0.8855], ["Si", 0.8061, 0.8279, 0.568], ["O", 0.974, 0.269, 0.9577], ["O", 0.2042, 0.7845, 0.8086], ["O", 0.851, 0.7053, 0.543], ["O", 0.3262, 0.9505, 0.9721], ["Ti", 0.7391, 0.9186, 0.4786], ["Ti", 0.4552, 0.5742, 0.8312], ["O", 0.9338, 0.4487, 0.6615], ["O", 0.8473, 0.519, 0.8145], ["O", 0.3748, 0.0926, 0.556], ["O", 0.6952, 0.1398, 0.8928], ["O", 0.9693, 0.1203, 0.8899], ["Ti", 0.2563, 0.705, 0.5199], ["Si", 0.4268, 0.4652, 0.5588], ["Si", 0.5949, 0.9841, 0.7135], ["Si", 0.9165, 0.634, 0.8375], ["O", 0.6042, 0.9869, 0.4527], ["O", 0.401, 0.859, 0.4284], ["O", 0.8888, 0.9566, 0.4571], ["Si", 0.9944, 0.8392, 0.6275], ["O", 0.5605, 0.3334, 0.7358], ["O", 0.8764, 0.3026, 0.8523], ["O", 0.6338, 0.6253, 0.9922], ["O", 0.3169, 0.1432, 0.8426], ["O", 0.0071, 0.4734, 0.9106], ["Si", 0.3104, 0.0084, 0.5211], ["O", 0.0344, 0.3645, 0.7937], ["O", 0.1226, 0.6065, 0.6663], ["O", 0.5652, 0.2252, 0.9592], ["O", 0.8724, 0.3751, 0.4322], ["O", 0.3463, 0.5691, 0.5349], ["O", 0.729, 0.7586, 0.4657], ["Si", 0.9222, 0.5829, 0.9285], ["Si", 0.1653, 0.24, 0.6501], ["Si", 0.9571, 0.8548, 0.7218], ["O", 0.4766, 0.7183, 0.8036], ["O", 0.7883, 0.271, 0.684], ["O", 0.1734, 0.3863, 0.6403], ["Ti", 0.8332, 0.1294, 0.8612], ["O", 0.0622, 0.1239, 0.4465], ["Ti", 0.1725, 0.9358, 0.7847], ["O", 0.3854, 0.0395, 0.4792], ["O", 0.0208, 0.2478, 0.5177], ["O", 0.2316, 0.0282, 0.9075], ["O", 0.4327, 0.1886, 0.6262], ["Ti", 0.0636, 0.5045, 0.6227], ["O", 0.3689, 0.5642, 0.68], ["O", 0.1998, 0.1812, 0.6045], ["O", 0.7409, 0.919, 0.5346], ["O", 0.1392, 0.1172, 0.9876], ["O", 0.6883, 0.0839, 0.7347], ["O", 0.1023, 0.6772, 0.5365], ["O", 0.1743, 0.5432, 0.7481], ["O", 0.4536, 0.7387, 0.9619], ["O", 0.8019, 0.3061, 0.7749], ["Ti", 0.96, 0.5897, 0.5254], ["O", 0.1381, 0.8696, 0.6252], ["Ti", 0.2353, 0.6337, 0.7038], ["O", 0.3879, 0.3739, 0.9853], ["Si", 0.4693, 0.3278, 0.7763], ["O", 0.6774, 0.2723, 0.4612], ["O", 0.5455, 0.7015, 0.6537], ["O", 0.9937, 0.6838, 0.9571], ["Si", 0.3585, 0.9616, 0.923], ["O", 0.3208, 0.3488, 0.7716], ["O", 0.4933, 0.1877, 0.7921], ["O", 0.7112, 0.7955, 0.605], ["O", 0.8243, 0.4472, 0.5197], ["O", 0.0, 0.4738, 0.5677], ["Si", 0.6076, 0.1062, 0.9325], ["Si", 0.1202, 0.1761, 0.4892], ["O", 0.3713, 0.8361, 0.8984], ["Ti", 0.9068, 0.3178, 0.5518], ["O", 0.2432, 0.7069, 0.464], ["Si", 0.4284, 0.626, 0.6385], ["O", 0.4606, 0.5242, 0.604], ["O", 0.2602, 0.7997, 0.6949], ["O", 0.8348, 0.0097, 0.822], ["O", 0.0601, 0.5966, 0.8296], ["Ti", 0.3522, 0.6768, 0.9207], ["O", 0.3477, 0.9678, 0.6434], ["Ti", 0.9269, 0.623, 0.6777], ["O", 0.4576, 0.5883, 0.8854], ["O", 0.8966, 0.2787, 0.607]]}, "definitions": "The barrier for holes is the channel's valence edge less the insulator's, and that for electrons is the insulator's conduction edge less the channel's. By our own rule, the glass's valence edge passes over one filled level for every 20 anions, which in oxides usually puts it 0.2 to 0.7 eV under the highest, and with nitrogen can put it further. Its conduction edge passes over up to as many empty levels that are spread over fewer than ten atoms.", "notes_on_the_results": {"why_null": "Most of this design's stacks have no gap, so charge can cross their interfaces and pin the line-up. The mean barriers are left null, as are those of each stack with no gap."}, "run_times": ["r²SCAN and HSE06 on the channel's crystal in our DFT code (8 atoms): 26 s on 16 vCPUs (Intel Xeon).", "melt, quench and vibrations of the glass with PET-MAD, 6 runs (111 atoms): 844 to 1,694 s each on 4 vCPUs (AMD EPYC, Intel Xeon).", "r²SCAN relaxation of the glass in our DFT code, 6 runs (111 atoms): 128 to 650 s each on 16 vCPUs (AMD EPYC).", "levels of the glass in our DFT code, once with HSE06 and twice with dielectric-dependent PBE0, 6 runs (111 atoms): 292 to 588 s each on 16 vCPUs (AMD EPYC, Intel Xeon).", "melt and quench of the insulator on the channel with PET-MAD, 10 runs (224 atoms): 912 to 1,207 s each on 16 vCPUs (AMD EPYC, Intel Xeon).", "r²SCAN relaxation of the stack in our DFT code, 10 runs (224 atoms): 100 to 303 s each on 16 vCPUs (AMD EPYC, Intel Xeon)."]}